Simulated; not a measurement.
{"material": "amorphous Si₆₁Al₃₃B₆ oxide", "family": "silicate glasses and oxynitrides", "design": {"base": "Si", "second": "B", "second_percent": 6, "third": "Al", "third_percent": 33, "fourth": null, "fourth_percent": 0, "nitrogen": 0}, "nominal_atomic_percent": {"Al": 11.76, "B": 2.14, "O": 64.35, "Si": 21.75}, "method": "One cell of this glass, which learned potentials quenched from the melt and DFT then relaxed. One cell's values scatter about the glass's. Springs kept the hot anions from pairing. So fast a quench leaves more disorder than a real glass has, and the composition may really crystallise or unmix. VASP then calculated the cells in r²SCAN+rVV10 at one k-point, without spin. A cell counts as relaxed if no force is over 0.15 eV/Å. A learned potential proposes how the ions follow a strain or a field, and directions in which it slides are pinned. That can leave one cell's modulus a fifth too high. The moduli are Voigt's averages, an upper bound. Neighbours are counted within 1.32 times the cation's usual distance to its three nearest anions, and their means are over the cations. The mean bond length averages each kind of bond's median. The formation energy is from the elements' crystals and molecules, whose runs had their own cutoff and k-meshes, with no correction. The electrons' responses are plain r²SCAN's. The spectrum is of independent electrons on a finer mesh, with the empty bands raised by HSE06's shift. Tauc's line is fitted where α is 30,000 to 200,000 per cm, and no gap is given where it ends well below the cells' lowest transitions. The index is at 633 nm, from ε∞ in a finite field, with that spectrum's dispersion.", "check_against_measurements": {"summary": "Against measurements on dense films and bulk glasses of oxides and oxynitrides, this method's mean error, and its root-mean-square error in a change, were: density 1% low and 5% (45 cases); Young's modulus 18% low and 21% (29 cases); index 1% high and 3% (34 cases); dielectric constant κ 3% low and 37% (76 cases); Tauc gap 13% low and 23% (31 cases, and 1 with no value). Over amorphous materials of all sorts, they were 1% high and 2% for 50 bond lengths, and 1% high and 13% for 53 coordination numbers. No formation energy or thermal conductivity was compared.", "properties": {"density": {"bar": "met", "least_change_taken_as_resolved": "12%"}, "Young's modulus": {"bar": "missed, with an error in a change of 21% (23% among films), against a bar of 11% and 64% for predicting no change", "least_change_taken_as_resolved": "26%"}, "refractive index": {"bar": "missed, with an error in a change of 4.1% among films, against a bar of 3.5% and 19% for predicting no change", "least_change_taken_as_resolved": "7%"}, "dielectric constant κ": {"bar": "missed, with an error in a change of 37% (45% among films), against a bar of 15% and 90% for predicting no change", "least_change_taken_as_resolved": "57%"}, "Tauc gap": {"bar": "missed, with an error in a change of 23%, against a bar of 9% and 39% for predicting no change", "least_change_taken_as_resolved": "26%"}, "mean bond length": {"bar": "missed, with an error in a change of 2.7% among films, against a bar of 2% and 22% for predicting no change", "least_change_taken_as_resolved": "4%"}, "mean coordination number": {"bar": "missed, with an error in a change of 13% (15% among films), against a bar of 10% and 69% for predicting no change", "least_change_taken_as_resolved": "17%"}}}, "atoms_in_the_cell": {"Al": 12, "B": 2, "O": 65, "Si": 22}, "density_g_per_cm3": 2.314, "youngs_modulus_gpa": 70.15, "mean_coordination": 3.972, "mean_bond_length_angstrom": 1.662, "formation_energy_ev_per_atom": -2.984, "bulk_modulus_gpa": 38.867, "shear_modulus_gpa": 29.249, "failures": [], "structure_from_the_learned_potential": {"cubic_cell_side_angstrom": 11.287, "positions_angstrom": {"Al": [[2.512, 0.176, 9.081], [5.06, 8.015, 0.73], [2.693, 8.552, 2.788], [8.608, 8.195, 8.091], [0.818, 5.724, 8.628], [9.183, 7.551, 0.793], [0.145, 9.169, 4.446], [8.96, 5.001, 1.781], [10.145, 10.544, 6.401], [8.204, 10.296, 4.388], [0.859, 5.668, 5.479], [11.209, 7.671, 7.036]], "B": [[2.278, 3.405, 1.933], [4.002, 2.368, 8.463]], "O": [[3.264, 7.782, 7.558], [5.805, 2.684, 2.821], [9.786, 3.728, 2.512], [4.293, 2.747, 9.741], [8.325, 0.232, 0.167], [2.756, 6.846, 2.746], [4.719, 5.096, 2.63], [0.944, 7.605, 8.505], [5.247, 10.039, 8.215], [9.349, 7.12, 9.241], [3.611, 9.095, 1.304], [2.814, 8.439, 10.154], [1.302, 9.894, 0.463], [5.594, 7.483, 8.702], [3.24, 2.506, 2.306], [9.01, 5.792, 0.144], [10.855, 7.922, 0.819], [3.183, 9.534, 4.083], [6.648, 1.804, 10.166], [0.889, 9.024, 2.835], [2.404, 5.032, 5.919], [10.081, 8.984, 7.324], [8.043, 10.889, 2.772], [11.238, 5.885, 7.029], [2.571, 4.577, 1.303], [5.323, 7.692, 6.046], [0.164, 4.693, 4.252], [11.111, 5.293, 9.947], [0.576, 7.688, 5.367], [6.25, 0.924, 6.909], [2.336, 0.774, 4.29], [10.822, 3.08, 8.027], [4.206, 11.02, 5.896], [7.197, 4.969, 2.273], [1.366, 1.436, 9.012], [3.717, 3.12, 7.405], [4.618, 5.504, 7.295], [10.572, 0.485, 7.568], [4.177, 6.545, 0.509], [2.024, 10.037, 8.206], [4.614, 0.371, 3.281], [7.9, 7.515, 6.677], [8.045, 0.26, 8.686], [8.283, 8.995, 0.814], [3.965, 0.947, 8.22], [8.337, 2.471, 7.363], [7.574, 9.13, 9.058], [9.744, 9.507, 4.71], [0.986, 3.128, 2.193], [6.933, 9.252, 4.821], [5.545, 9.071, 10.756], [8.768, 6.738, 2.386], [8.761, 4.556, 8.976], [8.514, 0.037, 5.989], [9.212, 2.193, 9.913], [11.163, 1.975, 4.176], [10.305, 10.448, 1.596], [4.924, 1.322, 0.768], [2.338, 4.998, 8.56], [5.726, 3.773, 0.438], [7.021, 6.632, 4.384], [3.248, 11.021, 10.572], [6.22, 7.571, 1.963], [1.206, 1.802, 6.417], [0.383, 10.791, 5.316]], "Si": [[3.599, 11.037, 4.402], [8.08, 1.049, 10.11], [0.122, 9.313, 1.356], [0.937, 1.061, 5.017], [9.57, 5.663, 9.839], [2.311, 8.518, 8.617], [2.816, 9.656, 11.239], [7.155, 6.641, 2.816], [5.803, 4.088, 2.031], [7.837, 0.932, 7.226], [6.841, 7.815, 5.52], [9.289, 3.089, 8.547], [4.723, 7.101, 7.404], [6.012, 8.968, 9.231], [3.511, 5.814, 1.761], [4.978, 0.008, 7.26], [11.158, 3.407, 3.329], [0.345, 1.671, 7.803], [3.223, 4.685, 7.261], [8.669, 10.463, 1.354], [5.368, 2.39, 10.916], [4.614, 1.66, 2.325]]}}, "structure_relaxed_by_dft": {"cubic_cell_side_angstrom": 11.286, "positions_angstrom": {"Al": [[2.512, 0.18, 9.088], [5.051, 8.019, 0.74], [2.684, 8.553, 2.793], [8.611, 8.21, 8.099], [0.819, 5.722, 8.629], [9.172, 7.544, 0.798], [0.155, 9.17, 4.45], [8.954, 4.997, 1.787], [10.144, 10.544, 6.396], [8.209, 10.305, 4.382], [0.854, 5.686, 5.472], [11.205, 7.67, 7.04]], "B": [[2.277, 3.388, 1.938], [4.0, 2.371, 8.46]], "O": [[3.259, 7.786, 7.563], [5.813, 2.674, 2.825], [9.783, 3.722, 2.513], [4.301, 2.736, 9.736], [8.337, 0.234, 0.152], [2.752, 6.849, 2.766], [4.71, 5.089, 2.632], [0.938, 7.603, 8.511], [5.242, 10.043, 8.216], [9.336, 7.124, 9.246], [3.601, 9.091, 1.313], [2.814, 8.439, 10.159], [1.292, 9.884, 0.455], [5.59, 7.489, 8.707], [3.264, 2.49, 2.246], [9.008, 5.786, 0.149], [10.845, 7.91, 0.83], [3.165, 9.537, 4.09], [6.673, 1.828, 10.14], [0.883, 9.021, 2.836], [2.397, 5.045, 5.916], [10.085, 8.99, 7.33], [8.041, 10.9, 2.766], [11.238, 5.889, 7.032], [2.54, 4.585, 1.334], [5.327, 7.705, 6.051], [0.155, 4.686, 4.266], [11.106, 5.298, 9.946], [0.576, 7.684, 5.369], [6.245, 0.931, 6.913], [2.332, 0.78, 4.276], [10.833, 3.089, 8.006], [4.202, 11.031, 5.891], [7.191, 4.968, 2.272], [1.366, 1.44, 9.017], [3.713, 3.121, 7.399], [4.616, 5.51, 7.294], [10.574, 0.491, 7.556], [4.165, 6.55, 0.518], [2.022, 10.041, 8.214], [4.614, 0.36, 3.273], [7.909, 7.535, 6.678], [8.056, 0.26, 8.667], [8.278, 8.993, 0.81], [3.952, 0.945, 8.216], [8.354, 2.471, 7.338], [7.571, 9.142, 9.06], [9.751, 9.515, 4.702], [0.997, 3.087, 2.244], [6.944, 9.247, 4.804], [5.533, 9.077, 10.762], [8.767, 6.731, 2.392], [8.765, 4.558, 8.962], [8.513, 0.034, 5.98], [9.234, 2.188, 9.887], [11.137, 1.963, 4.207], [10.3, 10.445, 1.592], [4.974, 1.296, 0.753], [2.337, 4.996, 8.555], [5.723, 3.768, 0.441], [7.019, 6.621, 4.393], [3.243, 11.028, 10.583], [6.213, 7.563, 1.968], [1.229, 1.794, 6.423], [0.396, 10.78, 5.326]], "Si": [[3.595, 11.04, 4.397], [8.094, 1.05, 10.092], [0.118, 9.307, 1.359], [0.94, 1.056, 5.023], [9.563, 5.663, 9.841], [2.306, 8.517, 8.624], [2.814, 9.657, 11.245], [7.149, 6.634, 2.822], [5.797, 4.082, 2.035], [7.835, 0.937, 7.211], [6.844, 7.816, 5.518], [9.299, 3.094, 8.526], [4.721, 7.107, 7.407], [6.007, 8.975, 9.238], [3.497, 5.813, 1.768], [4.969, 0.014, 7.259], [11.148, 3.393, 3.347], [0.354, 1.672, 7.801], [3.222, 4.687, 7.254], [8.663, 10.467, 1.346], [5.385, 2.385, 10.903], [4.632, 1.644, 2.304]]}}, "run_times": ["melt and quench on the learned potential PET-MAD-S 1.6 (with VASP's single points, to correct its pressure), 6 runs (98 to 101 atoms): 3,897 to 7,786 s each on 4 vCPUs (AMD EPYC, Intel Xeon).", "r²SCAN+rVV10 relaxation in VASP, 6 runs (98 to 101 atoms): 296 to 441 s each on 16 vCPUs (AMD EPYC, Intel Xeon).", "r²SCAN response to a field in VASP, 4 runs (101 atoms): 917 to 1,283 s each on 16 vCPUs (AMD EPYC, Intel Xeon).", "r²SCAN+rVV10 force constants in VASP, 4 runs (101 atoms): 454 to 623 s each on 16 vCPUs (AMD EPYC).", "r²SCAN+rVV10 elastic constants in VASP, 6 runs (98 to 101 atoms): 842 to 1,366 s each on 16 vCPUs (AMD EPYC).", "HSE06 levels in VASP, 4 runs (101 atoms): 135 to 182 s each on 16 vCPUs (AMD EPYC).", "r²SCAN optical spectrum in VASP, 4 runs (101 atoms): 493 to 1,253 s each on 16 vCPUs (AMD EPYC, Intel Xeon).", "r²SCAN response to a field in VASP (again, by damped steps, as the Born charges had missed their sum rule), 2 runs (101 atoms): 2,140 to 3,273 s each on 16 vCPUs (AMD EPYC)."]}